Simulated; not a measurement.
{"formula": "La3Ga5SnO14", "space_group": "P321", "property": "point defect", "of": {"defect": "Zr on La's site"}, "method": {"name": "r²SCAN supercell at one k-point, searched from several starting structures in PBEsol, relaxed in VASP, given its energies by single points in our DFT code, corrected for its size, and set against HSE06's band edges", "program": "VASP 6.6.1 for the supercells' structures, with our DFT code for their energies, our DFT code for the band edges and the permittivity, and pydefect 0.10.1 for the correction", "known_error": "Twenty donors' levels were 0.15 eV from measured ones on average, but the seven deeper than 0.1 eV were 0.4 off and the worst 1.4; formation energies were 0.5 eV off for Schottky and Frenkel pairs, nearly all in halides, and a like calculation of neutral oxygen vacancies was 0.8 eV off. All those tests but the oxygen vacancies' had VASP's energies for the supercells, and not our DFT code's. The cells weren't relaxed again in our DFT code, which would usually change the energies only slightly. A capture's relaxation and emission peak are more sensitive to that."}, "notes": ["Where Zr has a partly filled d or f shell, its levels are less sure, since r²SCAN misplaces such a shell.", "The remaining notes are on the crystal's structure and ground state.", "The gap in r²SCAN is typically 20 to 30% too narrow, by our tests."], "caution": "Some of these results are doubtful; see the notes after them.", "values": {"host_band_gap_eV": 5.18, "stable_charges": [2, 1, -1], "transition_levels": [{"charges": "+2/+1", "above_valence_band_eV": 0.85, "below_conduction_band_eV": 4.32}, {"charges": "+1/-1", "above_valence_band_eV": 4.31, "below_conduction_band_eV": 0.87}], "formation_energy_with_fermi_level_at_valence_band_top_eV": {"+2": -2.47, "+1": -1.62, "-1": 7.0}, "formation_energy_with_fermi_level_in_mid_gap_eV": 0.97, "growth_for_these_energies": {"favours_the_defect": "most", "chemical_potentials_from_elements_at_0_K_eV": {"Zr": -5.43, "La": -5.29}, "in_equilibrium_with": ["elemental Sn", "solid Ga₂O₃ from the Materials Project", "solid La₂Sn₂O₇ from the Materials Project", "solid La₂Zr₂O₇ from the Materials Project"]}, "unpaired_electrons": {"+2": 1, "+1": 0, "-1": 0}, "capture_of_a_carrier": {"charge_before": 2, "captures": "electron", "zero_phonon_line_eV": 4.32, "relaxation_energy_eV": 1.5, "mean_phonon_energy_meV": 54, "huang_rhys_factor": 27.6, "classical_barrier_to_nonradiative_capture_eV": 1.33, "emission_peak_if_radiative_eV": 2.83, "emission_width_at_300_K_eV": 0.76}}, "structure": {"cell": {"a": 8.281, "c": 5.167}, "sites": [["La", "3e", 0.4279, 0, 0], ["Ga", "2d", "1/3", "2/3", 0.4697], ["Ga", "3f", 0.7558, 0, 0.5], ["Sn", "1a", 0, 0, 0], ["O", "2d", "1/3", "2/3", 0.8191], ["O", "6g", 0.0828, 0.2266, 0.7585], ["O", "6g", 0.147, 0.6886, 0.3049]], "relaxed_in": "r²SCAN", "starting_structure": "a measured one from the Crystallography Open Database"}, "ground_state": {"method": "r²SCAN", "program": "our DFT code", "energy_above_hull_meV_per_atom": 0, "magnetic_order": "none"}, "notes_on_the_results": {"notes": ["By its imaginary polar vibration the perfect crystal would distort at 0 K, and these numbers are for the undistorted form.", "Charges from +2 to −1 were calculated, in a supercell of 69 atoms whose images lie 9.8 Å apart. There, at one mean-value k-point, away from Γ, VASP relaxed 14 defect structures with PBEsol, and then, with r²SCAN, the best at each charge that the defect held. A relaxation stops, often at its first step in the second functional, once it is predicted to gain under 4 meV more in the first or 8 meV in the second, and that gain is counted. One that runs out of steps may have up to 50 meV left. The size correction (after Kumagai and Oba) uses a static permittivity taken as 19 to 112 by axis. In our DFT code's perturbation theory with r²SCAN a polar vibration is imaginary, at 20i cm⁻¹, so the crystal has no static permittivity of its own, and that vibration is taken as real and very soft.", "Aligned by the mean electrostatic potential, HSE06's valence-band top lies 0.77 eV below r²SCAN's, and its conduction-band bottom 0.30 eV above r²SCAN's, whose gap is 4.11 eV with the supercell's settings. These values leave out spin–orbit coupling, which hardly changes the ground state's gap. Unless it is said below, a deep level stays put while those edges move, so its depth changes by that edge's shift.", "The formation energies and levels are from single points in our DFT code with r²SCAN, at the same k-point, on the structures that VASP relaxed: the perfect cell's and the defect's at charges of +2, +1, 0 and −1, and also as the trapped electron distorts it. The elements' energies are our DFT code's too, as the chemical potentials are. The structures, the spins, the orbitals that decide which states count and the relaxation that follows a capture are VASP's. So are r²SCAN's own gap and band edges above, and the energy by which the perfect crystal traps a carrier, which therefore compares only roughly with the energies here.", "The level (+1/−1) takes more than one electron at once (negative U), and there the charge 0 lies 0.11 eV higher with its electron self-trapped (and its self-interaction taken out).", "At a charge of +1, it has 7 O at 2.15 to 2.60 Å, where La had 8 O at 2.44 to 2.92 Å (of which 1 O is now 3.46 Å away). At a charge of +2, with one unpaired electron and 86% of the atoms' spin on two O, it has 7 O at 2.13 to 2.39 Å, where La had 8 O at 2.44 to 2.92 Å (of which 1 O is now 3.60 Å away), and lies 0.3 Å off the site. At a charge of −1, it has 6 O at 1.95 to 2.33 Å, where La had 8 O at 2.44 to 2.92 Å (of which 2 O are now 3.70 to 3.77 Å away), and lies 0.4 Å off the site, and one O atom has moved 1.5 Å off its site.", "At a charge of +2 the defect can capture an electron from the conduction-band bottom, which frees 4.32 eV. The atoms then move, by 4.5 amu^½ Å in mass-weighted distance, and give 1.50 eV to phonons, so the emission peaks at 2.83 eV. Of that relaxation, 0.45 eV is the correction for the cell's size, mostly for the ions' polarisation beyond it. The motion and its forces are only those within the cell. By the forces that set off that motion, the phonons' mean energy is 54 meV, and so the Huang–Rhys factor is 28. That makes the band 0.67 eV wide at half its height in the cold, and 0.76 eV at 300 K. The two states' parabolas cross 1.3 eV up, which is the classical barrier to capture without light. Any error in HSE06's gap passes into these energies. Stiff modes rule the phonons' mean energy, so the Huang–Rhys factor is a lower bound. This isn't the light of a transition within Zr's own d or f shells, which wasn't calculated. In our tests in GaN, this method's emission peaks were 0.15 to 0.9 eV too low.", "With the Fermi level at the valence-band top, the formation energy is 2.80 eV at a charge of 0. By these runs that charge is never stable.", "O₂ is taken as no richer than at 1000 K and 1 bar, and all else is at 0 K. With the Fermi level less than 1.62 eV above the valence-band top its energy is below zero, so it would form until it had pushed the Fermi level back.", "By this method, the last hole at a charge of +2 is bound hardly more deeply, if at all, than one that traps itself in the perfect crystal, which gains 0.78 eV with its self-interaction avoided. So it may belong or pass to the host, and that charge may not be stable. Each charge's spin was chosen at a k-point that splits degenerate levels, and in PBEsol unless another came close there, so a higher one may be the true one. Only the nearest neighbours are listed, so longer bonds may be left out. HSE06 often makes so wide a gap too narrow, by a few tenths of an eV or, in the widest, by over 2 eV, so levels may lie further from one edge or both than is given, and one just inside the true gap may be missed. The edges' error also passes into the formation energies of charged states, and of those with a shallow or localised carrier."]}, "run_times": {"this_property": ["Our DFT code, r²SCAN single point (23 atoms, 36 k-points): 14 s on 4 vCPUs (AMD EPYC).", "Our DFT code, HSE06 single point with band energies (23 atoms, 36 k-points, bands at 1 k-point): 1.8 min on 16 vCPUs (AMD EPYC).", "Our DFT code, r²SCAN single point with band energies (23 atoms, 72 k-points, bands at 4 k-points): 20 s on 4 vCPUs (AMD EPYC).", "Our DFT code, r²SCAN DFPT Γ-point phonons, permittivity and Born charges with their ground state (23 atoms, 36 k-points, further k-points of its own for the field's response): 80 s on 16 vCPUs (AMD EPYC).", "pydefect, finite-size charge corrections, 23 runs: 2 to 4 s each on 4 vCPUs, summing to 59 s.", "Our DFT code, r²SCAN single point, 6 runs (69 atoms, 1 k-point): from 23 s (charged cell) to 97 s (spin-polarised) on 4 vCPUs (Intel Xeon), summing to 5.9 min.", "Our DFT code, r²SCAN single point with band energies (23 atoms, 72 k-points, bands at 13 k-points): 24 s on 4 vCPUs (Intel Xeon).", "Its runs, timed or not, include those on the perfect crystal, and any on an element, but not those behind its hull of competing phases."]}}